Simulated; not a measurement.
{"formula": "Na3WO4Cl", "space_group": "P4/nmm", "property": "relaxed structure and formation energy", "method": {"name": "r²SCAN", "program": "dft", "known_error": "On oxides and halides in our tests, it missed measured formation enthalpies by 0.07 eV per atom and volumes by 1% on average. Its competing phases and elements may have used any of our builds. Put on one zero, their energies agreed within 0.13 meV per atom in nine of ten, but about one magnetic run in fifty ended in another state."}, "notes": ["A learned potential took the relaxation's first steps, and DFT finished it. No distortion of lower symmetry was looked for, except any that an order of spins or orbitals brings, so the crystal may be unstable against one.", "The values with spin–orbit coupling rest on a further run, with no atom moved. All the others leave it out.", "The hull is built from a list of measured and predicted phases of these elements, in the same method. Most of those were relaxed by a learned potential and then loosely by DFT, which in a few left the potential's cell as it was.", "In our tests the cohesive energies of 22 transition metals missed by 0.4 eV per atom on average, and a compound carries its elements' errors in proportion.", "A label such as Na1 counts that element's sites, in the structure's order.", "The formation energy is relative to bcc Na, bcc W, O₂ molecules and Cl₂ molecules.", "Our list of phases has no other structure of this formula, so none was compared.", "In a wide-gap oxide of Ti, V, Nb, Ta, Mo or W, the gap in r²SCAN is typically 0 to 15% below the measured edge of absorption, by our tests."], "values": {"formation_energy_eV_per_atom": -2.282, "energy_above_hull_meV_per_atom": 3, "cohesive_energy_eV_per_atom": 4.93, "band_gap_eV": 5.29, "gap_is_direct": false, "least_direct_gap_eV": 5.32, "density_g_per_cm3": 3.95, "volume_Å3_per_atom": 16.44, "magnetic_order": "none", "formation_energy_with_spin_orbit_eV_per_atom": -2.277, "band_gap_with_spin_orbit_eV": 5.28, "least_direct_gap_with_spin_orbit_eV": 5.31, "dimensions_of_bonding": 3, "is_polar": false, "nearest_neighbours_Å": {"W–O": 1.78, "Na–O": 2.33, "Na–Cl": 2.58}, "neighbours": {"Na1": "4 O at 2.33 Å and 2 Cl at 2.58 and 2.73 Å [NaO₄Cl₂ octahedron, angles 83 to 97°]", "Na2": "4 O at 2.49 Å and 2 Cl at 2.78 Å [NaO₄Cl₂ octahedron, angles 79 to 101°]", "W": "4 O at 1.78 Å [WO₄ tetrahedron]", "O": "1 W at 1.78 Å and 3 Na (1 at 2.33 and 2 at 2.49 Å)", "Cl": "6 Na (1 at 2.58, 1 at 2.73 and 4 at 2.78 Å)"}, "shortest_distances_of_other_pairs_Å": {"Na–Na": 3.24, "Na–W": 3.74}, "lowest_mixture_of_other_formulas": [{"formula": "Na2WO4", "space_group": "Fd-3m", "share_of_atoms": 0.778, "formation_energy_eV_per_atom": -2.339, "structure_is_from": "the Materials Project"}, {"formula": "NaCl", "space_group": "Fm-3m", "share_of_atoms": 0.222, "formation_energy_eV_per_atom": -2.098, "structure_is_from": "the Materials Project"}], "energy_above_that_mixture_meV_per_atom": 3}, "measured": ["Measured at an unlisted temperature: a = 7.518 Å and c = 5.360 Å (Han et al., Journal of Solid State Chemistry, 2016; COD 1561544). The relaxed volume is 2.3% smaller. In the measured cell, the relaxed fractional coordinates put every atom within 0.04 Å of its measured place.", "Measured: volume 16.83 Å³/atom (293 K, diffraction)."], "structure": {"origin_choice": 2, "cell": {"a": 7.466, "c": 5.31}, "sites": [["Na", "2c", 0.25, 0.25, 0.3536], ["Na", "4d", 0, 0, 0], ["W", "2b", 0.75, 0.25, 0.5], ["O", "8i", 0.25, 0.5593, 0.298], ["Cl", "2c", 0.25, 0.25, 0.8386]], "relaxed_in": "r²SCAN", "before_relaxation": {"source": "a measured one from the Crystallography Open Database", "space_group": "P4/nmm", "origin_choice": 2, "cell": {"a": 7.518, "c": 5.36}, "sites": [["Na", "2c", 0.25, 0.25, 0.3603], ["Na", "4d", 0, 0, 0], ["W", "2b", 0.75, 0.25, 0.5], ["O", "8i", 0.25, 0.5611, 0.3019], ["Cl", "2c", 0.25, 0.25, 0.8435]]}}, "notes_on_the_results": {"notes": ["Through its 4 O and 2 Cl, Na1 shares faces with 4 Na, and corners with 6 Na (Na–Cl–Na 108 to 180°) and 4 W. Through its 4 O and 2 Cl, Na2 shares faces with 2 Na, edges with 4 Na, and corners with 4 Na (Na–Cl–Na 108 to 144°) and 4 W. Through its 4 O, W shares corners with 12 Na.", "The relaxed crystal is itself among the listed phases, and the Materials Project or the COD lists a sample in its space group.", "No moments survive from a start with parallel spins.", "The band gap is indirect, from Z to Γ. The least direct gap lies at Γ."]}, "run_times": {"relaxation_and_ground_state": ["r²SCAN single point, 3 runs (18 atoms): from 5 s (24 k-points) to 10 s (175 k-points) on 4 vCPUs (AMD EPYC), summing to 24 s.", "r²SCAN relaxation (18 atoms, 45 k-points, 4 steps): 8 s on 4 vCPUs (AMD EPYC).", "r²SCAN single point with band energies (18 atoms, 45 k-points, bands at 44 k-points): 12 s on 16 vCPUs (Intel Xeon).", "r²SCAN single point with band energies (18 atoms, 45 k-points, bands at 23 k-points): 8 s on 4 vCPUs (AMD EPYC).", "r²SCAN+SOC single point with band energies (18 atoms, 24 k-points, bands at 10 k-points): 8 s on 16 vCPUs (Intel Xeon).", "Together these used 8.0 vCPU-minutes."]}}